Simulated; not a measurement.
{"formula": "SrPtF5", "space_group": "C2/c", "property": "plasma frequency and Fermi velocity", "method": {"name": "r²SCAN", "program": "The DFT code and BoltzTraP2 26.3.1", "known_error": "In our tests on 28 metals, its plasma frequencies missed the measured ones by 13% in the median and were mostly too high, most of all in the magnets Fe and FeSn, at 1.7 and 2.6 times the measured."}, "caution": "Some of these results are doubtful; see the notes after them.", "structure": {"cell": {"a": 9.654, "b": 6.5, "c": 8.668, "beta": 116.71}, "sites": [["Sr", "4e", 0, 0.4541, 0.25], ["Pt", "4a", 0, 0, 0], ["F", "4e", 0, 0.064, 0.25], ["F", "8f", 0.0073, 0.3029, 0.9797], ["F", "8f", 0.2273, 0.0136, 0.6148]], "relaxed_in": "r²SCAN", "starting_structure": "a calculated one from the Alexandria database"}, "values": {"plasma_frequency_eV": null, "rms_fermi_velocity_1e5_m_per_s": null, "resistivity_times_mean_free_path_1e-16_ohm_m2": null}, "ground_state": {"method": "r²SCAN", "program": "dft", "energy_above_hull_meV_per_atom": 131, "magnetic_order": "none"}, "notes_on_the_results": {"notes": ["The sums over the Fermi surface are at 300 K, without spin–orbit coupling. The plasma frequency is Drude's, unscreened. All electrons are taken to have one mean free path λ, which isn't calculated. Correlations that make electrons heavier are left out. The figures below failed a check, so they are only a guide, and aren't given as values.", "The plasma frequency is 3.40 eV along c, 0.45 along b and 0.35 normal to the bc plane, with a root mean square of 1.99. The root-mean-square velocity is 5.71 × 10⁵ m/s. On their own k-mesh, these sums have 0.080 states per eV and atom at the Fermi level.", "The resistivity times λ is 27.7 × 10⁻¹⁶ Ω m² along c, 852 along b and 1200 normal to the bc plane, with a harmonic mean of 78.9. A product of over 999 isn't given as a value, since it is only rough, and the k-mesh's noise can make it far too low.", "These figures aren't settled: between the two densest k-meshes that were used, the lowest, the middle and the highest plasma frequency differ by 0.05, 0.04 and 0.46 eV, and their root mean square by 13%.", "These figures fail our check of the slopes at some points, where the interpolated ones are about 23% too shallow.", "The remaining notes are on the crystal's structure and ground state.", "The ground state's bands, in r²SCAN, touch or overlap only slightly, and that functional can close a real gap."]}, "run_times": {"this_property": ["r²SCAN single point with band energies, 19 runs (14 atoms, 96 k-points): from 10 s (bands at 320 k-points) to 52 s (bands at 1,998 k-points) on 16 vCPUs (AMD EPYC), summing to 11 min.", "BoltzTraP2, band interpolation and Boltzmann transport, 4 runs (14 atoms, 2 bands): from 2 s (88 irreducible k-points) to 12 s (1,784 irreducible k-points) on 4 vCPUs (Intel Xeon), summing to 20 s.", "BoltzTraP2, band interpolation and Boltzmann transport, 2 runs (14 atoms, 2 bands): 56 s (5,025 irreducible k-points) and 11 min (13,984 irreducible k-points) on 32 vCPUs.", "Together these used 9.2 vCPU-hours."]}}